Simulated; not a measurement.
{"title": "SiH₄(g) + Cl* → H* + SiH₃Cl(g), at a surface Si atom on Cl-covered Si₀.₅Ge₀.₅(001)-2×1, strained to the lattice of Si (−2.0%)", "sort": "exchange with a surface group", "process": "epitaxy on Si₀.₅Ge₀.₅ from the vapour, or its doping, pretreatment or contamination", "equation": "SiH₄(g) + Cl* → H* + SiH₃Cl(g)", "surface": "Cl-covered Si₀.₅Ge₀.₅(001)-2×1, strained to the lattice of Si (−2.0%): rows of dimers, eight to a cell. Each dangling bond bears Cl. The site is a surface Si atom. In the equation, * marks a group on the surface.", "molecules": ["silane"], "series": [{"series": "exchange with a surface group, as the crystal changes (reaction: SiH₄(g) + Cl* → H* + SiH₃Cl(g); face: (001)-2×1; cover of the other sites: Cl; strain: that of growth on Si; at a surface Si atom)", "what_changes": "the crystal", "here": "Si₀.₅Ge₀.₅"}, {"series": "exchange with a surface group, as the reaction changes (crystal: Si₀.₅Ge₀.₅; face: (001)-2×1; cover of the other sites: Cl; strain: that of growth on Si; at a surface Si atom)", "what_changes": "the reaction", "here": "SiH₄(g) + Cl* → H* + SiH₃Cl(g)"}], "method": {"slab": "The slab has 7 atomic layers, and was built, before its strain, at the weighted mean of the r²SCAN+rVV10 lattice constants of Si and Ge. Its atoms are in one fixed random arrangement, apart from the site's, and other arrangements would give other values. Its lowest two layers are held, as is the underside's ending of H. The top's reconstruction and cover were chosen, and weren't tested against others. For this record DFT relaxed all but the 64 held atoms of the slab's 160 (Ge₅₅Si₅₇H₃₂Cl₁₆), in a periodic cell of 15.37 by 15.37 Å at 90° (2.36 nm²) that is 27.5 Å high.", "dft": "Plane-wave PAW DFT in our DFT code, with a cutoff of 510 eV (around which the plane waves fade out), the single k-point (0.25, 0.25), Gaussian smearing of 0.02 eV and a dipole correction. Each gas is one molecule in a box, at the same cutoff. Structures were converged on r²SCAN+rVV10's own forces, to 0.03 eV/Å unless a doubt says otherwise, by our optimiser, in which a learned potential only chooses the next point. Each energy is then a single point with a search for lower electronic states, magnetic ones included. The values in HSE06-D3(BJ), rev-vdW-DF2, RPBE and ωB97M-V are such single points on r²SCAN+rVV10's structures, and not those methods' own minima or saddles. RPBE has no dispersion term, so can put a state that dispersion binds, as it does a large adsorbed molecule, far too high.", "search": "Paths were searched with the potential PET-MAD (PET-MAD-S 1.6, learned from r²SCAN without spin), with D3(BJ) added. From 1 choice of reacting atoms it relaxed 112 poses with the bonds half made, tried to climb from 16 of them to saddles, and drove the bonds from 10 other starts, and found 10 paths, repeats included. One of the lowest paths was then tried in DFT. Each saddle has a negative curvature in DFT, and was followed down on both sides. A lower path, or another reaction altogether, may exist. Any barrier between the gas and the path's start wasn't searched for in DFT.", "clusters": "A value “on a cluster” is the slab's in ωB97M-V, plus the named method's less ωB97M-V's on H13ClGeSi4, which is cut from each structure around the reacting atoms, with H on its 9 cut bonds. A gas is its own cluster. Those runs are our DFT code's, all-electron and scalar-relativistic, with the functionals in x2c-TZVPPall with added diffuse functions, and with no counterpoise correction. CCSD(T) is on restricted Hartree–Fock orbitals, with a frozen core and frozen natural orbitals, in x2c-TZVPPall, and MP2 adds the step to x2c-QZVPPall with diffuse functions, without extrapolating. Whatever the cluster leaves out, such as most of a molecule's binding by dispersion, stays the hybrid's. As a test of the cut, the change from r²SCAN+rVV10 to ωB97M-V in the barrier differs by 0.08 eV between cluster and slab, or 5% of that value.", "zero_point_terms": "They are harmonic, from the vibrations of 10 atoms at and around the reacting bonds, with all the others held. Each is for r²SCAN+rVV10's own states, and needn't suit a method whose value is between others.", "warnings": "The optimiser's points go through the program's interface for dynamics, which can warn of a trajectory's energy whenever the search jumps to an unrelated structure. A real change of electronic state at a given structure shows against its single point, and is then listed as a doubt."}, "known_errors": ["This sort of step hasn't been checked against measurements. Where 17 of our saddles' energies from the gas were set against experiments, mostly for small molecules on silicon and metals, r²SCAN+rVV10 was off by 0.38 eV on average (70% of their mean size), and too low in 16. On the same structures the error was 0.30 eV (55%) in rev-vdW-DF2, 0.28 eV (51%) in RPBE.", "In 94 random steps of this kind, a second search with two to four times the tries found a path more than 0.1 eV lower, or one with no barrier, in 6, where barriers averaged 1.0 eV. Six slower ones hadn't ended, and neither search can find a mechanism that wasn't among its routes.", "On our structures, mostly of non-metals, VASP's single points repeated 133 of r²SCAN+rVV10's barriers to 0.008 eV on average (1% of their mean size), and 159 reaction energies to 0.012 eV (1%). A finer k-mesh moved such values by under 0.01 eV on average (under 1%), and by 0.17 eV at most.", "Energies are electronic ones, extrapolated to no smearing, with no zero-point, thermal or entropy terms and no spin–orbit coupling. They hold for this slab and coverage, and the slab's size wasn't varied for this case."], "reacting_bonds": {"site_and_mechanism": "the two bonds swap partners", "bonds_to_form": ["H162–Si11", "Si161–Cl159"], "bonds_to_break": ["H162–Si161", "Si11–Cl159"]}, "outcome": "One saddle was found on the path.", "values": [{"quantity": "barrier", "definition": "The energy of the saddle less that of the path's start.", "eV": {"r²SCAN+rVV10": 1.5, "CCSD(T) on a cluster": 1.66, "HSE06-D3(BJ)": 1.47, "rev-vdW-DF2": 1.42, "RPBE": 1.99, "ωB97M-V": 1.58}, "agreement": "The slab's 4 methods with dispersion span 0.16 eV, or 11% of r²SCAN+rVV10's value.", "zero_point_term_to_add_eV": {"r²SCAN+rVV10": 0.0}}, {"quantity": "saddle's energy from the gas", "definition": "The energy of the saddle less that of the reactants apart. It's negative where the saddle lies below the gas's level.", "eV": {"r²SCAN+rVV10": 1.37, "CCSD(T) on a cluster": 1.51, "HSE06-D3(BJ)": 1.29, "rev-vdW-DF2": 1.3, "RPBE": 2.06, "ωB97M-V": 1.43}, "agreement": "The slab's 4 methods with dispersion agree on the sign, and span 0.14 eV, or 10% of r²SCAN+rVV10's value. RPBE, without dispersion, has the same sign as r²SCAN+rVV10.", "zero_point_term_to_add_eV": {"r²SCAN+rVV10": 0.03}}, {"quantity": "reverse barrier", "definition": "The energy of the saddle less that of the path's end.", "eV": {"r²SCAN+rVV10": 1.43, "CCSD(T) on a cluster": 1.69, "HSE06-D3(BJ)": 1.41, "rev-vdW-DF2": 1.32, "RPBE": 1.39, "ωB97M-V": 1.62}, "agreement": "The slab's 4 methods with dispersion span 0.30 eV, or 21% of r²SCAN+rVV10's value.", "zero_point_term_to_add_eV": {"r²SCAN+rVV10": -0.03}}, {"quantity": "largest rise", "definition": "Each method's own largest rise from one state to a later one, between the reactants and the products, among the states that it calculated. In r²SCAN+rVV10 it's from the path's start to the saddle.", "eV": {"r²SCAN+rVV10": 1.5, "CCSD(T) on a cluster": 1.66, "HSE06-D3(BJ)": 1.47, "rev-vdW-DF2": 1.42, "RPBE": 2.06, "ωB97M-V": 1.58}, "agreement": "The slab's 4 methods with dispersion span 0.16 eV, or 11% of r²SCAN+rVV10's value.", "zero_point_term_to_add_eV": {"r²SCAN+rVV10": 0.0}}, {"quantity": "adsorption energy", "definition": "The energy of the path's start less that of the reactants apart. It's negative where the gas binds, before it reacts. Only places near the reacting sites were searched.", "eV": {"r²SCAN+rVV10": -0.13, "CCSD(T) on a cluster": -0.15, "HSE06-D3(BJ)": -0.18, "rev-vdW-DF2": -0.13, "RPBE": 0.08, "ωB97M-V": -0.15}, "agreement": "The slab's 4 methods with dispersion agree on the sign, and span 0.05 eV, or 38% of r²SCAN+rVV10's value. RPBE, without dispersion, has the opposite sign to r²SCAN+rVV10.", "zero_point_term_to_add_eV": {"r²SCAN+rVV10": 0.03}}, {"quantity": "reaction energy", "definition": "The energy of the products apart less that of the reactants apart. It's negative where the step releases energy. The surface after was relaxed from this path's end, and may not be in its lowest form.", "eV": {"r²SCAN+rVV10": -0.02, "CCSD(T) on a cluster": -0.04, "HSE06-D3(BJ)": 0.03, "rev-vdW-DF2": 0.01, "RPBE": -0.19, "ωB97M-V": -0.02}, "agreement": "The slab's 4 methods with dispersion lie on both sides of zero, and span 0.05 eV.", "zero_point_term_to_add_eV": {"r²SCAN+rVV10": 0.03}}, {"quantity": "reaction energy before anything leaves", "definition": "The energy of the path's end less that of the reactants apart.", "eV": {"r²SCAN+rVV10": -0.06, "CCSD(T) on a cluster": -0.19, "HSE06-D3(BJ)": -0.12, "rev-vdW-DF2": -0.03, "RPBE": 0.67, "ωB97M-V": -0.2}, "agreement": "The slab's 4 methods with dispersion agree on the sign, and span 0.17 eV. RPBE, without dispersion, has the opposite sign to r²SCAN+rVV10.", "zero_point_term_to_add_eV": {"r²SCAN+rVV10": 0.06}}, {"quantity": "desorption energy of what leaves", "definition": "The energy of the products apart less that of the path's end. It includes the surface's relaxation afterwards, and no barrier to it was searched for.", "eV": {"r²SCAN+rVV10": 0.04, "CCSD(T) on a cluster": 0.15, "HSE06-D3(BJ)": 0.14, "rev-vdW-DF2": 0.03, "RPBE": -0.86, "ωB97M-V": 0.17}, "agreement": "The slab's 4 methods with dispersion agree on the sign, and span 0.14 eV. RPBE, without dispersion, has the opposite sign to r²SCAN+rVV10.", "zero_point_term_to_add_eV": {"r²SCAN+rVV10": -0.03}}], "rate_constants": {"about": "log₁₀ of rates in s⁻¹ over one saddle at one site, by harmonic transition-state theory. Each takes its method's energies, and r²SCAN+rVV10's quantum vibrations of the atoms that the zero-point terms cover, with those under 50 cm⁻¹ raised to that. The spread is that of the methods with dispersion. It isn't the whole error, since tunnelling, other paths, anharmonic motion and the other atoms' entropy are left out. None is given where a barrier is too low for the theory, or from a molecule that the method binds by under 3kT. They haven't been checked against measurements, and aren't rates of growth or etching.", "tables": [{"of": "From the gas over the saddle. It's for a free site and an ideal gas at 1 Torr, and holds while adsorbed molecules mostly desorb again. None is given where they would mostly fill the site.", "rates": [{"celsius": 400, "log10_per_second": {"r²SCAN+rVV10": -7.8, "CCSD(T) on a cluster": -8.8, "HSE06-D3(BJ)": -7.2, "rev-vdW-DF2": -7.3, "RPBE": -13.0, "ωB97M-V": -8.2}, "spread_in_decades": 1.6}, {"celsius": 600, "log10_per_second": {"r²SCAN+rVV10": -5.3, "CCSD(T) on a cluster": -6.1, "HSE06-D3(BJ)": -4.8, "rev-vdW-DF2": -4.8, "RPBE": -9.3, "ωB97M-V": -5.6}, "spread_in_decades": 1.3}, {"celsius": 800, "log10_per_second": {"r²SCAN+rVV10": -3.7, "CCSD(T) on a cluster": -4.3, "HSE06-D3(BJ)": -3.3, "rev-vdW-DF2": -3.3, "RPBE": -6.9, "ωB97M-V": -3.9}, "spread_in_decades": 1.0}, {"celsius": 1000, "log10_per_second": {"r²SCAN+rVV10": -2.5, "CCSD(T) on a cluster": -3.0, "HSE06-D3(BJ)": -2.2, "rev-vdW-DF2": -2.2, "RPBE": -5.2, "ωB97M-V": -2.7}, "spread_in_decades": 0.8}]}]}, "states": {"about": "All of these are r²SCAN+rVV10's, unless a key names another method. An atom's number is its place in the cell, and a bonded neighbour is any atom within about 1.3 times the sum of the covalent radii, which at a saddle can be a mere contact. Energies count from the surface before the step, with any arriving gas far away. An imaginary wavenumber is from DFT's curvature along a direction that the optimiser's model gave, so its size is a lower limit. Stiff vibrations are the harmonic ones above 1300 cm⁻¹, of the atoms around the reacting bonds alone. Bader's charges are left out where their basins were doubtful, and on a slab with covalent bonds between like atoms, where their signs can mislead. Löwdin's are on another scale, and are too positive by the electrons that their orbitals miss, as their mean shows. A slab's gap and edges are those of the whole thin slab at its k-points, surface states and underside included, so they aren't the material's own. Those points omit Γ, so they can overstate even the slab's gap, and serve only to compare states. Where a molecule has no bound empty level, its LUMO is a state of its box. The dipole is the whole cell's, and is positive where its positive end is on top.", "in_order": [{"state": "the surface before the step", "is": "a minimum", "lengths_Å": {"Si11–Cl159": 2.05}, "bonded_neighbours_Å": {"Si11": "Cl159 2.05, Si27 2.34, Si12 2.40, Ge23 2.37", "Cl159": "Si11 2.05"}, "loewdin_charges_e": {"Si11": 0.4, "Cl159": -0.18, "mean of all atoms": 0.04}, "gap_eV": {"r²SCAN+rVV10": 1.71, "HSE06-D3(BJ)": 2.14}, "band_edges_from_the_vacuum_eV": {"r²SCAN+rVV10": {"highest_filled": -6.29, "lowest_empty": -4.58}, "HSE06-D3(BJ)": {"highest_filled": -6.59, "lowest_empty": -4.45}}, "dipole_e_Å": -1.49}, {"state": "the arriving gas", "is": "a molecule of SiH₄", "lengths_Å": {"H162–Si161": 1.48}, "stiff_vibrations_per_cm": [2237, 2242, 2243, 2244], "bonded_neighbours_Å": {"Si161": "H164 1.48, H163 1.48, H162 1.48, H165 1.48", "H162": "Si161 1.48"}, "loewdin_charges_e": {"Si161": 0.56, "H162": -0.08, "mean of all atoms": 0.05}, "homo_lumo_gap_eV": {"r²SCAN+rVV10": 8.81, "HSE06-D3(BJ)": 9.0}}, {"state": "the path's start", "is": "a minimum", "energy_eV": -0.13, "lengths_Å": {"H162–Si11": 4.65, "Si161–Cl159": 3.67, "H162–Si161": 1.48, "Si11–Cl159": 2.05}, "stiff_vibrations_per_cm": [2229, 2233, 2235, 2246], "bonded_neighbours_Å": {"Si11": "Cl159 2.05, Si27 2.34, Si12 2.40, Ge23 2.37", "Cl159": "Si11 2.05", "Si161": "H162 1.48, H165 1.48, H164 1.48, H163 1.48", "H162": "Si161 1.48"}, "loewdin_charges_e": {"Si11": 0.39, "Cl159": -0.18, "Si161": 0.54, "H162": -0.09, "mean of all atoms": 0.04}, "gap_eV": {"r²SCAN+rVV10": 1.71, "HSE06-D3(BJ)": 2.14}, "dipole_e_Å": -1.5}, {"state": "the saddle", "is": "a saddle", "energy_eV": 1.37, "lengths_Å": {"H162–Si11": 1.61, "Si161–Cl159": 2.47, "H162–Si161": 1.73, "Si11–Cl159": 2.43}, "angles_deg": {"Si161–H162–Si11": 135, "Cl159–Si11–H162": 75, "H162–Si161–Cl159": 72, "Si11–Cl159–Si161": 78}, "imaginary_wavenumber_per_cm": 318, "stiff_vibrations_per_cm": [1684, 2188, 2251, 2294], "bonded_neighbours_Å": {"Si11": "H162 1.61, Si27 2.35, Si12 2.43, Ge23 2.37, Cl159 2.43", "Cl159": "Si11 2.43, Si161 2.47", "Si161": "H165 1.47, H163 1.47, H164 1.49, H162 1.73, Cl159 2.47", "H162": "Si11 1.61, Si161 1.73"}, "loewdin_charges_e": {"Si11": 0.35, "Cl159": -0.31, "Si161": 0.74, "H162": -0.12, "mean of all atoms": 0.04}, "gap_eV": {"r²SCAN+rVV10": 1.69, "HSE06-D3(BJ)": 2.12}, "dipole_e_Å": -1.24}, {"state": "the path's end", "is": "a minimum", "energy_eV": -0.06, "lengths_Å": {"H162–Si11": 1.48, "Si161–Cl159": 2.07, "H162–Si161": 2.94, "Si11–Cl159": 3.5}, "stiff_vibrations_per_cm": [2212, 2250, 2266, 2270], "bonded_neighbours_Å": {"Si11": "H162 1.48, Si27 2.34, Si12 2.38, Ge23 2.38", "Cl159": "Si161 2.07", "Si161": "H163 1.48, H164 1.48, H165 1.48, Cl159 2.07", "H162": "Si11 1.48"}, "loewdin_charges_e": {"Si11": 0.19, "Cl159": -0.25, "Si161": 0.76, "H162": -0.04, "mean of all atoms": 0.04}, "gap_eV": {"r²SCAN+rVV10": 1.73, "HSE06-D3(BJ)": 2.16}, "dipole_e_Å": -1.19}, {"state": "the surface after the step", "is": "a minimum", "lengths_Å": {"H162–Si11": 1.49}, "stiff_vibrations_per_cm": [2198], "bonded_neighbours_Å": {"Si11": "H162 1.49, Si27 2.34, Si12 2.40, Ge23 2.38", "H162": "Si11 1.49"}, "loewdin_charges_e": {"Si11": 0.18, "H162": -0.01, "mean of all atoms": 0.04}, "gap_eV": {"r²SCAN+rVV10": 1.72, "HSE06-D3(BJ)": 2.15}, "band_edges_from_the_vacuum_eV": {"r²SCAN+rVV10": {"highest_filled": -6.27, "lowest_empty": -4.55}, "HSE06-D3(BJ)": {"highest_filled": -6.56, "lowest_empty": -4.41}}, "dipole_e_Å": -1.45}, {"state": "the leaving gas", "is": "a molecule of SiH₃Cl", "lengths_Å": {"Si161–Cl159": 2.05}, "stiff_vibrations_per_cm": [2247, 2256, 2257], "bonded_neighbours_Å": {"Cl159": "Si161 2.05", "Si161": "H163 1.48, H164 1.48, H165 1.48, Cl159 2.05"}, "loewdin_charges_e": {"Cl159": -0.26, "Si161": 0.8, "mean of all atoms": 0.06}, "homo_lumo_gap_eV": {"r²SCAN+rVV10": 7.31, "HSE06-D3(BJ)": 7.88}}]}, "structures": {"about": "Positions in Å of the reacting groups and the atoms that hold them, with the vacuum along +z. The slab is periodic in its plane, so two bonded atoms may be printed a cell apart. The minima and saddles are r²SCAN+rVV10's.", "the path's start": "Si11 8.42 7.75 15.31; Si12 10.83 7.71 15.33; Ge23 7.78 5.81 14.11; Si27 7.83 9.63 14.03; Cl159 7.67 7.80 17.22; Si161 8.89 6.31 20.34; H162 9.67 5.65 19.26; H163 7.45 6.05 20.12; H164 9.30 5.76 21.65; H165 9.15 7.77 20.31", "the saddle": "Si11 8.37 7.74 15.32; Si12 10.80 7.71 15.29; Ge23 7.81 5.80 14.08; Si27 7.86 9.62 14.02; Cl159 6.14 7.91 16.27; Si161 7.51 7.42 18.27; H162 8.56 7.49 16.90; H163 6.30 6.69 18.71; H164 8.67 6.66 18.81; H165 7.58 8.83 18.67", "the path's end": "Si11 8.49 7.79 15.33; Si12 10.86 7.72 15.30; Ge23 7.80 5.82 14.19; Si27 7.85 9.62 14.01; Cl159 5.85 6.07 16.85; Si161 6.31 6.71 18.77; H162 8.06 7.94 16.74; H163 5.36 6.05 19.69; H164 7.71 6.32 19.04; H165 6.16 8.18 18.79"}, "run_times": ["relaxations with the learned potential PET-MAD and D3(BJ) (160 atoms): 45 s on 8 vCPUs (AMD EPYC).", "search for the step's paths with the learned potential PET-MAD and D3(BJ) (165 atoms): 3,279 s on 16 vCPUs (AMD EPYC).", "r²SCAN+rVV10 relaxation in our DFT code, with the learned potential PET-MAD choosing the steps, 3 runs (160 to 165 atoms): 98 to 265 s each on 16 vCPUs (AMD EPYC).", "r²SCAN+rVV10 single point in our DFT code, with a search for lower electronic states, 6 runs (160 to 165 atoms): 212 to 272 s each on 16 vCPUs (AMD EPYC).", "r²SCAN+rVV10 relaxation of a molecule in our DFT code, with the learned potential PET-MAD choosing the steps, 2 runs (5 atoms): 19 to 34 s each on 8 vCPUs (AMD EPYC).", "r²SCAN+rVV10 single point of a molecule in our DFT code, with a search for lower electronic states, 2 runs (5 atoms): 20 to 34 s each on 8 vCPUs (AMD EPYC).", "r²SCAN+rVV10 search for saddles and their ends in our DFT code, with the learned potential PET-MAD choosing the steps (165 atoms): 1,281 s on 16 vCPUs (AMD EPYC).", "rev-vdW-DF2 single point of a molecule in our DFT code, with a search for lower electronic states, 2 runs (5 atoms): 10 to 29 s each on 8 vCPUs (AMD EPYC).", "RPBE single point of a molecule in our DFT code, with a search for lower electronic states, 2 runs (5 atoms): 6 to 16 s each on 8 vCPUs (AMD EPYC).", "HSE06-D3(BJ) single point of a molecule in our DFT code, with a search for lower electronic states, 2 runs (5 atoms): 15 to 30 s each on 8 vCPUs (AMD EPYC).", "ωB97M-V single point of a molecule in our DFT code, with a search for lower electronic states, 2 runs (5 atoms): 37 to 44 s each on 8 vCPUs (AMD EPYC).", "rev-vdW-DF2 single point in our DFT code, with a search for lower electronic states (160 atoms): 154 s on 16 vCPUs (AMD EPYC).", "RPBE single point in our DFT code, with a search for lower electronic states (160 atoms): 127 s on 16 vCPUs (AMD EPYC).", "HSE06-D3(BJ) single point in our DFT code, with a search for lower electronic states (160 atoms): 28 s on one H200.", "ωB97M-V single point in our DFT code, with a search for lower electronic states (160 atoms): 102 s on one H200.", "rev-vdW-DF2 single points on 4 structures in our DFT code, with a search for lower electronic states (165 atoms): 756 s on 16 vCPUs (AMD EPYC).", "RPBE single points on 4 structures in our DFT code, with a search for lower electronic states (165 atoms): 641 s on 16 vCPUs (AMD EPYC).", "HSE06-D3(BJ) single points on 4 structures in our DFT code, with a search for lower electronic states (165 atoms): 123 s on one H200.", "ωB97M-V single points on 4 structures in our DFT code, with a search for lower electronic states (165 atoms): 377 s on one H200.", "r²SCAN+rVV10 force constants by finite differences in our DFT code, 5 runs (160 to 165 atoms): 923 to 2,141 s each on 16 vCPUs (AMD EPYC, Intel Xeon).", "r²SCAN+rVV10 force constants by finite differences in our DFT code, 2 runs (5 atoms): 48 to 73 s each on 8 vCPUs (AMD EPYC).", "single points of a molecule or a capped cluster in HSE06-D3(BJ), ωB97M-V, r²SCAN+rVV10, in a triple-zeta basis, in our DFT code, 7 runs (5 to 19 atoms): 3 to 19 s each on 8 vCPUs (AMD EPYC).", "CCSD(T) of a molecule or a capped cluster in a triple-zeta basis, with MP2 in a quadruple-zeta one, in our DFT code, 4 runs (14 to 19 atoms): 60 to 82 s each on 16 vCPUs (AMD EPYC).", "CCSD(T) of a molecule or a capped cluster in a triple-zeta basis, with MP2 in a quadruple-zeta one, in our DFT code, 3 runs (5 to 14 atoms): 4 to 49 s each on 8 vCPUs (AMD EPYC)."]}